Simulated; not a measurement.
{"formula": "Rb3Ce2YTe6", "space_group": "C2/m", "property": "relaxed structure and formation energy", "method": {"name": "r²SCAN+rVV10", "program": "dft", "known_error": "On compounds with a large volume per atom in our tests, it missed measured formation enthalpies by 0.06 eV per atom and volumes by 1.7% on average. Its competing phases and elements may have used any of our builds. Put on one zero, their energies agreed within 0.13 meV per atom in nine of ten, but about one magnetic run in fifty ended in another state."}, "notes": ["A learned potential took the relaxation's first steps, and DFT finished it. No distortion of lower symmetry was looked for, except any that an order of spins or orbitals brings, so the crystal may be unstable against one.", "The values with spin–orbit coupling rest on a further run, with no atom moved and the spins started along c. All the others leave it out.", "The hull is built from a list of measured and predicted phases of these elements, in the same method. Most of those were relaxed by a learned potential and then loosely by DFT, which in a few left the potential's cell as it was.", "In our tests the cohesive energies of 22 transition metals missed by 0.4 eV per atom on average, and a compound carries its elements' errors in proportion.", "A label such as Rb1 counts that element's sites, in the structure's order.", "The formation energy is relative to bcc Rb, fcc Ce, hcp Y (ferromagnetic in r²SCAN+rVV10, unlike the real metal; the moments lower that metal by about 40 meV per Y atom) and trigonal Te.", "Our list of phases has no other structure of this formula, so none was compared.", "r²SCAN leaves the 4f electron of trivalent Ce at the Fermi level, which can make an insulator a metal. A partly filled 4f shell has several states in r²SCAN, and a calculation can end in one that is up to 0.1 eV per atom above the lowest.", "r²SCAN+rVV10 can choose the wrong magnetic order, or give one to a crystal that really has none.", "The moment on Ce is the spin alone, without the orbital moment, which opposes the spin and is usually larger."], "caution": "Some of these results are doubtful; see the notes after them.", "values": {"formation_energy_eV_per_atom": -1.661, "energy_above_hull_meV_per_atom": 2, "cohesive_energy_eV_per_atom": 4.21, "band_gap_eV": 1.06, "gap_is_direct": true, "least_direct_gap_eV": 1.06, "density_g_per_cm3": 4.97, "volume_Å3_per_atom": 38.76, "magnetic_order": "antiferromagnetic", "kind_of_order_is_decided_in_this_method": true, "net_moment_μB_per_formula_unit": 0.0, "formation_energy_with_spin_orbit_eV_per_atom": -1.653, "band_gap_with_spin_orbit_eV": 1.0, "dimensions_of_bonding": 3, "is_polar": false, "nearest_neighbours_Å": {"Y–Te": 3.12, "Ce–Te": 3.21, "Rb–Te": 3.61}, "neighbours": {"Rb1": "6 Te (4 at 3.61 and 2 at 3.68 Å) [RbTe₆ octahedron, angles 77 to 103°]", "Rb2": "6 Te (2 at 3.61, 2 at 3.63 and 2 at 3.67 Å) [RbTe₆ octahedron, angles 77 to 102°]", "Ce": "6 Te at 3.21 Å [CeTe₆ octahedron, angles 85 to 94°]", "Y": "6 Te at 3.12 Å [YTe₆ octahedron]", "Te1": "1 Y at 3.12 Å, 2 Ce at 3.21 Å and 3 Rb (2 at 3.63 and 1 at 3.68 Å)", "Te2": "1 Y at 3.12 Å, 2 Ce at 3.21 Å and 3 Rb (2 at 3.61 and 1 at 3.67 Å)"}, "lowest_mixture_of_other_formulas": [{"formula": "RbCeTe2", "space_group": "R-3m", "share_of_atoms": 0.667, "formation_energy_eV_per_atom": -1.664, "structure_is_from": "the Materials Project"}, {"formula": "RbYTe2", "space_group": "R-3m", "share_of_atoms": 0.333, "formation_energy_eV_per_atom": -1.66, "structure_is_by_analogy": true}], "energy_above_that_mixture_meV_per_atom": 2}, "structure": {"cell": {"a": 7.986, "b": 13.833, "c": 8.832, "beta": 107.55}, "sites": [["Rb", "2a", 0, 0, 0], ["Rb", "4g", 0, 0.3307, 0], ["Ce", "4h", 0, 0.1663, 0.5], ["Y", "2d", 0, 0.5, 0.5], ["Te", "4i", 0.2445, 0, 0.7067], ["Te", "8j", 0.2308, 0.3376, 0.7056]], "relaxed_in": "r²SCAN+rVV10", "before_relaxation": {"source": "a calculated one from the Alexandria database", "space_group": "C2/m", "cell": {"a": 8.04, "b": 13.927, "c": 8.949, "beta": 107.44}, "sites": [["Rb", "2a", 0, 0, 0], ["Rb", "4g", 0, 0.3318, 0], ["Ce", "4h", 0, 0.1665, 0.5], ["Y", "2d", 0, 0.5, 0.5], ["Te", "4i", 0.2422, 0, 0.7028], ["Te", "8j", 0.2302, 0.3372, 0.7024]]}}, "notes_on_the_results": {"notes": ["Through its 6 Te, Ce shares edges with 3 Ce and 3 Y. Through its 6 Te, Y shares edges with 6 Ce. That count leaves out Rb.", "The band gap is direct, at the zone-boundary point k = (0, 1, 0.5). The valence bands are as high at the zone-boundary point k = (0, 1, 0), to within 0.01 eV. Here k is in the reciprocal axes of the conventional cell.", "Beside the open 4f shell of trivalent Ce, the gap in r²SCAN+rVV10 usually opens at the 4f levels, and one of this size was typically a third of HSE06's in our tests."]}, "run_times": {"relaxation_and_ground_state": ["The learned potential PET-MAD, first guess at the structure, which DFT may not use (12 atoms): 9 s on 4 vCPUs (AMD EPYC).", "r²SCAN+rVV10 single point, 4 runs (12 atoms, spin-polarised): from 1.8 min (30 k-points, light settings) to 3.9 min (3×3×3 k-mesh) on 4 vCPUs (Intel Xeon), summing to 10 min.", "r²SCAN+rVV10 single point, 10 runs (spin-polarised): from 37 s (24 atoms, 15 k-points, light settings) to 1.9 min (12 atoms, 128 k-points) on 16 vCPUs (Intel Xeon), summing to 8.8 min.", "r²SCAN+rVV10 relaxation, 3 runs (12 atoms, spin-polarised): from 2.8 min (100 k-points, 2 steps) to 3.2 min (45 k-points, 6 steps) on 16 vCPUs (Intel Xeon), summing to 8.8 min.", "r²SCAN+rVV10 single point (12 atoms, 30 k-points, light settings): 19 s on 4 vCPUs (Intel Xeon).", "r²SCAN+rVV10 single point, 4 runs (24 atoms, 18 k-points, spin-polarised, light settings): 38 to 49 s each on 16 vCPUs (Intel Xeon), summing to 3.0 min.", "r²SCAN+rVV10 single point with band energies, 3 runs (12 atoms, spin-polarised): from 78 s (18 k-points, bands at 10 k-points) to 4.2 min (100 k-points, bands at 72 k-points) on 16 vCPUs (Intel Xeon), summing to 8.5 min.", "r²SCAN+rVV10+SOC single point with band energies (12 atoms, 18 k-points, bands at 10 k-points): 4.8 min on 16 vCPUs (Intel Xeon).", "Together these used 9.7 vCPU-hours."]}}